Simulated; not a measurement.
{"formula": "Rb2Pu3AsO12", "space_group": "P-1", "property": "magnetic ground state among collinear orders", "method": {"name": "r²SCAN+U (U = 1 eV on Pu)", "program": "dft", "known_error": "Our tests don't give its error for the magnetic order of a compound of Np or Pu, and it can choose the wrong order, or give one to a crystal that really has none."}, "notes": ["The moments are spins alone, and a site's is that within a sphere whose radius is about 0.4 of its atom's shortest bond.", "A label such as Pu2 counts that element's sites, in the structure's order.", "The values with spin–orbit coupling rest on a further run, with no atom moved and the spins started along c. All the others leave it out. A small change in an actinide's spin doesn't show that the coupling matters little.", "The moments on plutonium are the spins alone, without the orbital moment, which opposes the spin and is usually as large or larger. The real moments on plutonium, and their order, may be quite different, or they may vanish.", "With a U, an order of the f orbitals can distort a crystal far more than it really does."], "caution": "Some of these results are doubtful; see the notes after them.", "structure": {"cell": {"a": 7.417, "b": 7.433, "c": 7.439, "alpha": 63.47, "beta": 62.96, "gamma": 63.83}, "sites": [["Rb", "2i", 0.1275, 0.6742, 0.6013], ["Pu", "1a", 0, 0, 0], ["Pu", "1e", 0.5, 0.5, 0], ["Pu", "1f", 0.5, 0, 0.5], ["As", "1d", 0.5, 0, 0], ["O", "2i", 0.1505, 0.7072, 0.061], ["O", "2i", 0.1955, 0.0535, 0.6514], ["O", "2i", 0.2137, 0.0568, 0.0534], ["O", "2i", 0.4356, 0.3531, 0.2946], ["O", "2i", 0.4425, 0.9415, 0.2774], ["O", "2i", 0.446, 0.2852, 0.9484]], "relaxed_in": "r²SCAN+U (U = 1 eV on Pu)", "starting_structure": "a calculated one from the Alexandria database"}, "values": {"magnetic_order": "ferromagnetic", "kind_of_order_is_decided_in_this_method": false, "net_moment_μB_per_formula_unit": 7.0, "magnetisation_T": 0.26, "site_moments_μB": {"Pu2": 1.95, "Pu1": 1.96, "Pu3": 2.69, "O5": -0.05, "O6": -0.09, "O3": -0.09, "O1": -0.12, "O2": -0.14, "O4": -0.12}, "with_spin_orbit": {"sizes_of_spin_moments_μB": {"Pu": {"from": 1.78, "to": 2.5}}, "net_spin_moment_μB_per_formula_unit": 6.62}, "without_it_on_the_same_k_points": {"sizes_of_spin_moments_μB": {"Pu": {"from": 1.95, "to": 2.69}}, "net_spin_moment_μB_per_formula_unit": 7.0}, "list_of_orders": [{"order": "spins opposed in none of the Pu1–Pu3 pairs at 3.88 Å, none of the Pu2–Pu3 pairs at 3.91 Å, none of the Pu1–Pu2 pairs at 3.93 Å, all at 6.30 Å and all of the Pu2–Pu3 pairs at 6.32 Å", "energy_meV_per_magnetic_atom": -0.2}, {"order": "parallel spins", "energy_meV_per_magnetic_atom": 0}, {"order": "spins opposed in half of the Pu1–Pu3 pairs at 3.88 Å, none of the Pu2–Pu3 pairs at 3.91 Å, half of the Pu1–Pu2 pairs at 3.93 Å, half at 6.30 Å and none of the Pu2–Pu3 pairs at 6.32 Å", "energy_meV_per_magnetic_atom": 2.1}, {"order": "spins opposed in all of the Pu1–Pu3 pairs at 3.88 Å, none of the Pu2–Pu3 pairs at 3.91 Å, all of the Pu1–Pu2 pairs at 3.93 Å, none at 6.30 Å and all of the Pu2–Pu3 pairs at 6.32 Å", "energy_meV_per_magnetic_atom": 6.2}]}, "ground_state": {"method": "r²SCAN+U", "program": "dft", "energy_above_hull_meV_per_atom": 137}, "notes_on_the_results": {"notes": ["By their coarse meshes of k-points, the list's energies can be several meV off.", "The crystal's relaxation began in space group R-3m with 18 atoms in the primitive cell, and didn't keep that symmetry.", "The magnetic order is undecided, since the lowest states are too close to rank with confidence. One of them has opposed spins and no net moment, and the values are for another.", "This is the lowest state found from 21 collinear starts. The list's distances and energies, per Pu, are from rougher runs with fewer k-points, on the structure relaxed from parallel spins. With the full k-points, and relaxed only where that promised a gain, the best other state lies 0.9 meV per Pu higher. The gap depends on the order: in r²SCAN+U and on the same k-points, another state, with opposed spins and no net moment, has a gap that is 0.11 eV wider. In the rougher runs, an opposed order at +2.1 meV per Pu has a gap in r²SCAN+U that is 0.21 eV wider than parallel spins'. The list leaves out further states, from +2.3 up.", "The electrons with a U may settle in several states, and this is the lowest that a search found in this cell. The orbitals with a U have less symmetry than the starting structure, and the atoms were free to follow."]}}